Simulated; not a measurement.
{"series": "The residual resistivity of aluminides with Sb on sites of Al, about 12 for each 100 of all the crystal's sites", "what_changes": "the host", "about": "These values are gathered from the members' own records, and the series may have further members that aren't given here. A pair of members is compared in the methods that have both. The methods disagree on it if two put it in opposite orders, each by more than any stated margin, and it's otherwise too close to tell if one is within that margin. Signs are counted likewise. A percentage is null where the mean size is within the margin. Agreement between methods doesn't show that they're right.", "quantities": [{"quantity": "the residual resistivity, in µΩ·cm", "methods_and_checks": ["The Kubo–Greenwood formula on plane-wave DFT in VASP, with our own extrapolation from an added scattering rate η to none, in three random supercells of about 200 sites, with their atoms at rest after relaxations by a learned potential and then PBEsol. The cells' scatter leaves a value unsure by several per cent or more, in all the methods alike, so close members' order is unsure. We didn't calculate whether a crystal would hold so much disorder. We compared about 680 of our results with about 3 defects for each 100 sites, in PBEsol, with the dilute limit by another method and program, which they needn't match exactly. In hosts with ample carriers, about 530 defects with no spin gave a median of 0.99 times that limit, with four fifths between 0.78 and 1.22 times, and all between 0.3 and 2.5. Another 70 weak scatterers, whose limit is under 5 µΩ·cm, gave 0.8 to 2.3 times, and 34 that were run with spin 0.2 to 1.9. In semimetals and other hosts with few carriers, 46 gave 0.1 to 3.3 times. That leaves out the cases that we call unresolved and ten whose guests lay in another place, and no larger amount was compared. The functionals share these errors, so their spread is no bound on them. This method narrowly passed its lab check on crystals. r²SCAN (or PBEsol, for three with moments) was off by a factor of 1.32 on average, where our limit for passing is 1.35, against the measured residual resistivities of 21 crystals with 2 to 26% of vacancies or solutes. It gave 0.6 to 1.3 times the measured value, but 3.5 times for one nitride whose perfect crystal is unstable. It put in the right order all ten pairs that differ only in amount, and whose measured values differ by over 20%. None had interstitials or exchanged atoms, and none was of NiAl, TiN, Ru, Mo, Rh or Ir."], "members": [{"member": "Al3Sc (L12), with 12.0 for each 100 of all its sites, which is 16% of its Al sites", "r²SCAN": 38.4, "PBEsol": 36.5, "LDA": 36.5}, {"member": "CuAl2 (θ phase), with 11.9 for each 100 of all its sites, which is 18% of its Al sites", "note": "A relaxation stopped early, with forces of up to 0.14 eV/Å and pressures of up to 0.2 GPa.", "r²SCAN": 26.6, "PBEsol": 25.3, "LDA": 25.3}, {"member": "NiAl (CsCl type), with 11.8 for each 100 of all its sites, which is 24% of its Al sites", "note": "A cell changed its shape by 3%, which a film's surroundings might not allow.", "r²SCAN": 32.8, "PBEsol": 33.3, "LDA": 33.4}], "agreement": {"margin": 2.0, "all methods": {"on_each_member's_sign": {"agree": 3, "disagree": 0}, "on_each_pair's_order": {"agree": 3, "disagree": 0}}, "PBEsol against r²SCAN": {"on_each_member's_sign": {"agree": 3, "disagree": 0}, "on_each_pair's_order": {"agree": 3, "disagree": 0}, "mean_difference": -0.9, "mean_absolute_difference_as_percent_of_the_mean_size": 3.8, "mean_absolute_difference_in_changes_between_members_as_percent_of_their_mean_size": 20.3}, "LDA against r²SCAN": {"on_each_member's_sign": {"agree": 3, "disagree": 0}, "on_each_pair's_order": {"agree": 3, "disagree": 0}, "mean_difference": -0.867, "mean_absolute_difference_as_percent_of_the_mean_size": 3.9, "mean_absolute_difference_in_changes_between_members_as_percent_of_their_mean_size": 21.2}}}]}